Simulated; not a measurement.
{"formula": "GeS", "space_group": "Imm2", "property": "refractive index and optical absorption", "method": {"name": "r²SCAN+rVV10 by independent particles, moved to HSE06's gap, without excitons, local fields, phonons or spin–orbit coupling", "program": "dft", "known_error": "In our tests on 54 crystals with direct gaps over 1.2 eV, it missed the refractive index measured below the gap by 3% on average, while Abbe numbers were about a quarter too high, and absorption near the edge was often only half the measured."}, "notes": ["Local fields would lower the index and the absorption most for light polarised perpendicular to its layers. In our tests on four layered semiconductors, that index less the one within the layers was 0.2 to 0.6 too high, so a large birefringence may be half the real one, and a small one many times too small or of the wrong sign.", "Coordinates of k are in the reciprocal axes of the conventional cell."], "caution": "Some of these results are doubtful; see the notes after them.", "structure": {"cell": {"a": 3.564, "b": 12.023, "c": 4.46}, "sites": [["Ge", "4d", 0, 0.1433, 0], ["S", "4d", 0, 0.3379, 0.136]], "relaxed_in": "r²SCAN+rVV10", "starting_structure": "a calculated one from the Alexandria database"}, "values": {"refractive_index_at_long_wavelengths": 2.87, "electronic_permittivity": 8.22, "refractive_index_at_589_nm": 3.26, "refractive_index_at_589_nm_by_polarisation": {"along a": 3.16, "along b": 3.24, "along c": 3.38}, "birefringence_at_long_wavelengths": 0.159, "birefringence_at_589_nm": 0.222, "abbe_number": null, "onset_of_direct_absorption_at_1_per_μm_eV": 2.03, "onset_above_band_gap_eV": 1.16, "onset_of_direct_absorption_at_10_per_μm_eV": 2.84, "direct_absorption_at_589_nm_per_μm": 1.4, "efficiency_of_an_ideal_solar_cell_0.5_μm_thick_by_direct_absorption_percent": 6.9}, "measured": ["Measured on GeS (Pnma): electronic permittivity 14.8 (along c).", "Measured on GeS (Pnma): refractive index 3.267 (at 589 nm).", "Measured on GeS (Pnma): refractive index 3.5 (single crystal, 298 K, zero-frequency limit, electronic part only)."], "ground_state": {"method": "r²SCAN+rVV10", "program": "dft", "energy_above_hull_meV_per_atom": 80, "magnetic_order": "none"}, "notes_on_the_results": {"notes": ["Every transition is moved up by 0.51 eV, which makes the least direct gap 1.95 eV, as in HSE06. The band gap in HSE06 is 0.87 eV, and without phonons nothing is absorbed between the two.", "The transition across r²SCAN+rVV10's least direct gap, at the zone-boundary point k = (0, 1, 0), is weak: its Kane energy 2|p|²/m is 0.94 eV, as a mean over polarisations (0.00 along a, 0.00 along b and 2.8 along c). The first transition at that point whose mean Kane energy is 1 eV or more lies 0.64 eV higher.", "Some polarisation reaches 1 per μm at 1.97 eV, and at 2.85 eV all of them do, a spread of 0.88 eV. By axis, it is first reached at 2.85 eV along a, 2.25 eV along b and 1.97 eV along c.", "Up to 9 eV, the mean ε₂, smoothed, has peaks of 13 at 4.7 eV and 13 at 6.0 eV.", "Light of 589 nm lies above the direct gap, so the index there is the real part of a complex one, which we haven't tested and which can change fast with the wavelength. The mean index rises by 0.2229 from 656 to 486 nm, for an Abbe number of 10.2, which doesn't count, since the crystal absorbs at or near those wavelengths.", "Sunlight (AM1.5G) offers 52.1 mA/cm² above the band gap of 0.87 eV, of which a film 500 nm thick on a mirror, with no reflection at its front, absorbs 13.6 by direct transitions. With only the radiative loss of a perfect absorber with that gap, a film's efficiency would be 6.9%. With so indirect a gap a real film also absorbs with a phonon's help, as silicon does, and could be far more efficient.", "The onsets share the error of HSE06's gap. In our tests on 27 semiconductors to which it gave under 1 eV, HSE06 missed the measured gap by 0.2 eV on average.", "The remaining notes are on the crystal's structure and ground state.", "Another structure of this formula, a measured one (COD 2107064) in space group Pnma, lies 60 meV per atom below the crystal.", "In r²SCAN+rVV10, a gap as narrow as this crystal's is often half the real one, or less."]}, "run_times": {"this_property": ["HSE06 single point with band energies (4 atoms, 243 k-points, bands at 5 k-points): 21 s on 16 vCPUs (AMD EPYC).", "r²SCAN+rVV10 single point with independent-particle optics, 2 runs (4 atoms, 320 k-points): 18 s (1 k-point for the optics, 7 empty bands) and 2.3 min (19 empty bands) on 4 vCPUs (AMD EPYC).", "Together these used 16 vCPU-minutes."]}}